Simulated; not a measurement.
{"material": "amorphous W₅₃Zr₂₈Al₁₄Cu₅", "nominal_atomic_percent": {"Al": 14.0, "Cu": 5.0, "W": 53.0, "Zr": 28.0}, "how_its_cells_were_made": "The learned potential PET-MAD-S 1.6 cooled 6 melts of about 100 atoms (starting temperature 3000 to 3300 K) at 33 to 37 K/ps, with its pressure corrected to DFT's, to 45% of their starting temperature, and then to 300 K in a few ps. VASP, in r²SCAN at one k-point, without spin, then relaxed each glass's atoms and volume at 0 K. So fast a quench leaves more disorder than a real glass has, and the composition may really crystallise or unmix.", "cell": "Number 6 of 6. One cell's values scatter about the glass's.", "atoms_in_the_cell": {"Al": 15, "Cu": 5, "W": 55, "Zr": 29}, "structure": {"method": "A learned potential's quench, relaxed in r²SCAN by VASP.", "cubic_cell_side_angstrom": 12.299, "positions_angstrom": {"Al": [[7.65, 0.15, 9.06], [3.87, 2.54, 2.13], [0.68, 5.13, 7.79], [7.72, 4.98, 8.64], [10.36, 6.45, 3.2], [9.32, 4.09, 10.56], [5.45, 8.54, 11.11], [2.49, 11.46, 4.61], [4.14, 2.49, 8.49], [8.98, 1.83, 5.1], [8.65, 7.38, 4.81], [11.57, 0.39, 0.52], [1.53, 8.77, 9.35], [8.91, 1.24, 1.54], [10.75, 10.55, 11.33]], "Cu": [[8.68, 11.57, 12.13], [0.05, 11.16, 3.34], [8.22, 3.68, 0.48], [5.92, 3.9, 7.64], [2.85, 3.71, 12.23]], "W": [[11.86, 2.68, 8.68], [3.24, 8.94, 4.76], [10.19, 11.55, 4.98], [7.23, 8.76, 6.58], [1.82, 6.28, 9.96], [0.52, 2.3, 11.24], [11.64, 7.96, 10.84], [8.65, 8.45, 2.33], [5.8, 9.85, 8.63], [4.1, 10.42, 0.58], [4.0, 6.2, 0.05], [4.71, 8.04, 6.69], [5.44, 3.84, 0.3], [4.97, 12.29, 8.52], [9.8, 10.98, 2.14], [1.07, 2.5, 1.45], [3.78, 6.36, 4.8], [3.61, 7.6, 2.27], [3.43, 0.8, 6.47], [9.25, 4.71, 5.41], [4.48, 4.76, 10.27], [4.81, 10.48, 3.16], [11.81, 5.06, 10.31], [9.48, 3.64, 2.89], [1.57, 4.98, 5.32], [5.32, 10.84, 5.74], [9.36, 6.72, 9.99], [1.88, 7.41, 6.83], [10.04, 12.2, 7.6], [3.66, 10.51, 10.17], [6.0, 8.18, 4.02], [7.73, 11.49, 6.67], [5.89, 8.28, 1.31], [9.9, 9.32, 6.41], [11.4, 6.51, 5.78], [10.37, 4.92, 8.04], [2.06, 9.69, 2.49], [6.48, 7.28, 8.73], [11.87, 0.34, 9.81], [8.0, 10.08, 4.37], [1.87, 2.88, 7.01], [2.6, 4.78, 2.68], [7.35, 0.15, 3.81], [2.03, 0.75, 9.01], [3.88, 7.77, 9.21], [8.95, 6.98, 7.39], [4.6, 0.82, 4.12], [11.61, 7.43, 8.3], [5.35, 0.32, 1.57], [10.91, 3.17, 0.61], [5.06, 5.33, 2.68], [10.7, 8.99, 3.92], [7.14, 10.65, 1.75], [2.07, 3.66, 9.66], [6.78, 1.53, 0.02]], "Zr": [[0.46, 9.5, 5.62], [6.93, 5.96, 11.52], [0.93, 5.55, 0.4], [11.16, 1.32, 3.18], [2.32, 8.36, 11.99], [6.32, 1.6, 6.35], [12.09, 4.4, 3.06], [2.89, 10.37, 7.42], [6.71, 2.83, 3.04], [11.48, 3.24, 5.84], [1.03, 7.21, 3.55], [8.55, 8.76, 11.91], [9.53, 1.32, 10.86], [6.26, 11.32, 11.21], [6.57, 5.76, 5.75], [3.82, 1.23, 11.31], [9.0, 2.49, 7.91], [1.29, 11.12, 11.41], [11.65, 8.89, 1.25], [2.32, 0.08, 1.82], [0.41, 0.38, 6.58], [11.92, 10.36, 8.41], [10.1, 6.03, 0.37], [4.23, 3.52, 5.05], [8.89, 9.67, 9.09], [6.59, 2.66, 10.02], [7.66, 5.8, 2.47], [3.65, 5.32, 7.59], [1.75, 2.11, 4.19]]}}, "density": {"method": "The volume that VASP's r²SCAN gave after the learned potential's quench.", "known_error": "Against 31 measured amorphous metals it was 3% high on average, and its root-mean-square error in a change was 9%.", "g_per_cm3": 12.0}, "resistivity": {"method": "Calculated by the Kubo–Greenwood formula, in r²SCAN without spin, by our plane-wave PAW DFT code, at 500 eV on a shifted 3×3×3 mesh. The formula's delta function is broadened to a half-width of 0.1 eV at 1/e of its height. The conductivity is averaged over the axes. The structure is VASP's relaxed one, with no thermal motion, so the temperature enters only by the Fermi function. Spin–orbit coupling, localisation beyond the cell, and a real sample's impurities, voids and surfaces are left out.", "known_error": "It narrowly missed our bar on 93 measured amorphous metals with under 40% of Mn, Fe and Co. It was about 10% low on average, and the root-mean-square error of the logarithm was 26% (32% among films), against 53% for one constant. By a split made afterwards, the 71 that are based on transition metals give 21% against 28%, with 83% of clearly different pairs in the right order, where our bar is 85%. All ten that measure over 300 µΩ cm came out at 0.4 to 0.7 of that. Only one of the 93 held nitrogen, and none was a boride or phosphide of an early transition metal.", "at_300_k_microohm_cm": 160.0, "at_other_broadenings_microohm_cm": {"0.05 eV": 171.0, "0.2 eV": 163.0, "0.4 eV": 159.0}, "notes_on_the_results": {"cautions": ["Among the checked alloys that were calculated at 100 to 200 µΩ cm, one constant did as well as this method (22%), so a small difference from another such alloy may not be real."]}}, "density_of_states": {"method": "Our sums over the same levels, in r²SCAN without spin, by our plane-wave PAW DFT code, each broadened by exp(−x²/s²) with s = 0.15 eV, and counting both spins.", "known_error": "It wasn't checked against measurements. A measured Sommerfeld coefficient is larger than the bare one, by the electrons' coupling to vibrations and spins.", "at_the_fermi_level_per_ev_and_atom": 0.72}, "run_times": ["r²SCAN ground state and Kubo–Greenwood sums in our DFT code (104 atoms): 313 s on 16 vCPUs (AMD EPYC)."]}